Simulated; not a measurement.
{"material": "amorphous Si₀.₇Al₀.₃O₁.₅₉N₀.₁₈ on GaN", "family": "amorphous insulators on GaN and silicon carbide", "design": {"channel": "GaN", "host": "Si", "guest": "Al", "share": 0.3, "nitrogen": 0.1}, "what": "one periodic stack of amorphous Si₀.₇Al₀.₃O₁.₅₉N₀.₁₈ and GaN(0001), with two interfaces", "formula": "Al14Ga120H18N130O79Si32", "method": "Quenched from the melt with the learned potential PET-MAD, and partly relaxed in r²SCAN with the channel's inner planes held. The barriers use this stack's line-up, HSE06 edges for the channel, and dielectric-dependent PBE0 edges for the vibrating glass. The channel is two mirrored halves, whose backs are capped with hydrogen and face each other across a gap.", "check_against_measurements": {"summary": "Barriers for holes were compared with 18 photoemission values from three groups, mostly of simple oxides on GaN. A change of insulator within one group's values was 0.63 eV off, against 1.03 eV for predicting no change, but among the metal oxides alone it was hardly better than predicting no change. Barriers for electrons failed the same check (1.6 eV off, no better than no change), and oxynitrides, the interface's own dipole and the other properties are unchecked.", "properties": {"barrier for holes": {"bar": "missed, with an error in a change of 0.63 eV, where 0.5 was allowed and predicting no change gives 1.03", "least_change_taken_as_resolved": "0.65 eV"}}, "failed": {"barrier for electrons": "an error in a change of 1.63 eV, against a bar of 0.50 and 1.60 for predicting no change"}}, "known_limit": "Against 12 measured cases on GaN and SiC, ten of this method's conduction edges were within about 0.8 eV, as often high as low. MgO's was about 3 eV too low, and that of an oxide of Al and Ti 1.5 eV too high. So a change in the barrier for electrons between insulators was no better than predicting none.", "caveats": ["By our own rule, a cell is partly crystallised if its cations' strongest Bragg peak is over half a perfect crystal's. Glassy ones have 0.15 to 0.4 of it, and some lie between.", "The hybrid's gaps of these glasses can miss those of real films by about 2 eV either way. Silica's is 9.9 eV against a measured 8.9 (Afanas'ev and Stesmans, 2000), and MgO's barriers on GaN are 2.3 eV for holes and 0.1 for electrons, against a measured 1.2 and 2.8 (Supardan and colleagues, 2019)."], "against_photoemission": "This very pair wasn't compared. In the check's SiO₂ on GaN, the barrier for holes is within 0.1 eV of the median of 2 series of measurements (whose values span 1.2 eV). Nitrogen moves the valence edge, and this design may miss by another amount.", "quench_ps": 13.8, "partly_crystallised": false, "strongest_bragg_peak_of_the_cations": 0.235, "barriers_ev": {"electrons": 3.526, "holes": 1.41}, "r2scan_gap_at_one_k_point_ev": 1.163, "largest_force_left_ev_angstrom": 0.044, "structure_from_learned_potential": {"lattice_angstrom": [[9.567, 5.524, 0.0], [-9.567, 5.524, 0.0], [0.0, 0.0, 48.127]], "sites_fractional": [["Ga", 0.9967, 0.4975, 0.5839], ["Ga", 0.1751, 0.8396, 0.5855], ["Ga", 0.0044, 0.0051, 0.5827], ["Ga", 0.1717, 0.3366, 0.5852], ["Ga", 0.3341, 0.6622, 0.5858], ["Ga", 0.3378, 0.1743, 0.5818], ["Ga", 0.5006, 0.5034, 0.5818], ["Ga", 0.6734, 0.8353, 0.5824], ["Ga", 0.4985, 0.9966, 0.5814], ["Ga", 0.6657, 0.3361, 0.5817], ["Ga", 0.8323, 0.6693, 0.5818], ["Ga", 0.8312, 0.1685, 0.5831], ["N", 0.1673, 0.6673, 0.5723], ["N", 0.3369, 0.0043, 0.5695], ["N", 0.1694, 0.1702, 0.5697], ["N", 0.3324, 0.5011, 0.5685], ["N", 0.5025, 0.831, 0.5707], ["N", 0.5047, 0.3395, 0.5682], ["N", 0.667, 0.6711, 0.5683], ["N", 0.8348, 0.0027, 0.5695], ["N", 0.6631, 0.1677, 0.5693], ["N", 0.8329, 0.502, 0.5694], ["N", 0.0058, 0.8361, 0.5711], ["N", 0.0007, 0.332, 0.5709], ["Ga", 0.1672, 0.6668, 0.5305], ["Ga", 0.3334, 0.0005, 0.529], ["Ga", 0.1671, 0.1682, 0.5293], ["Ga", 0.3326, 0.5, 0.5292], ["Ga", 0.4999, 0.8316, 0.5294], ["Ga", 0.5008, 0.3345, 0.5284], ["Ga", 0.6661, 0.667, 0.5284], ["Ga", 0.8334, 0.0003, 0.529], ["Ga", 0.6662, 0.1669, 0.5288], ["Ga", 0.8334, 0.5002, 0.5289], ["Ga", 0.0016, 0.834, 0.5298], ["Ga", 0.001, 0.3332, 0.5299], ["N", 0.0, 0.5, 0.5157], ["N", 0.1667, 0.8333, 0.5157], ["N", 0.0, 0.0, 0.5157], ["N", 0.1667, 0.3333, 0.5157], ["N", 0.3333, 0.6667, 0.5157], ["N", 0.3333, 0.1667, 0.5157], ["N", 0.5, 0.5, 0.5157], ["N", 0.6667, 0.8333, 0.5157], ["N", 0.5, 0.0, 0.5157], ["N", 0.6667, 0.3333, 0.5157], ["N", 0.8333, 0.6667, 0.5157], ["N", 0.8333, 0.1667, 0.5157], ["Ga", 0.0, 0.5, 0.4751], ["Ga", 0.1667, 0.8333, 0.4751], ["Ga", 0.0, 0.0, 0.4751], ["Ga", 0.1667, 0.3333, 0.4751], ["Ga", 0.3333, 0.6667, 0.4751], ["Ga", 0.3333, 0.1667, 0.4751], ["Ga", 0.5, 0.5, 0.4751], ["Ga", 0.6667, 0.8333, 0.4751], ["Ga", 0.5, 0.0, 0.4751], ["Ga", 0.6667, 0.3333, 0.4751], ["Ga", 0.8333, 0.6667, 0.4751], ["Ga", 0.8333, 0.1667, 0.4751], ["N", 0.1667, 0.6667, 0.4618], ["N", 0.3333, 1.0, 0.4618], ["N", 0.1667, 0.1667, 0.4618], ["N", 0.3333, 0.5, 0.4618], ["N", 0.5, 0.8333, 0.4618], ["N", 0.5, 0.3333, 0.4618], ["N", 0.6667, 0.6667, 0.4618], ["N", 0.8333, 1.0, 0.4618], ["N", 0.6667, 0.1667, 0.4618], ["N", 0.8333, 0.5, 0.4618], ["N", 0.0, 0.8333, 0.4618], ["N", 1.0, 0.3333, 0.4618], ["Ga", 0.1667, 0.6667, 0.4211], ["Ga", 0.3333, 1.0, 0.4211], ["Ga", 0.1667, 0.1667, 0.4211], ["Ga", 0.3333, 0.5, 0.4211], ["Ga", 0.5, 0.8333, 0.4211], ["Ga", 0.5, 0.3333, 0.4211], ["Ga", 0.6667, 0.6667, 0.4211], ["Ga", 0.8333, 1.0, 0.4211], ["Ga", 0.6667, 0.1667, 0.4211], ["Ga", 0.8333, 0.5, 0.4211], ["Ga", 0.0, 0.8333, 0.4211], ["Ga", 1.0, 0.3333, 0.4211], ["N", 0.0, 0.5, 0.4078], ["N", 0.1667, 0.8333, 0.4078], ["N", 0.0, 0.0, 0.4078], ["N", 0.1667, 0.3333, 0.4078], ["N", 0.3333, 0.6667, 0.4078], ["N", 0.3333, 0.1667, 0.4078], ["N", 0.5, 0.5, 0.4078], ["N", 0.6667, 0.8333, 0.4078], ["N", 0.5, 0.0, 0.4078], ["N", 0.6667, 0.3333, 0.4078], ["N", 0.8333, 0.6667, 0.4078], ["N", 0.8333, 0.1667, 0.4078], ["Ga", 0.0, 0.5, 0.3671], ["Ga", 0.1667, 0.8333, 0.3671], ["Ga", 0.0, 0.0, 0.3671], ["Ga", 0.1667, 0.3333, 0.3671], ["Ga", 0.3333, 0.6667, 0.3671], ["Ga", 0.3333, 0.1667, 0.3671], ["Ga", 0.5, 0.5, 0.3671], ["Ga", 0.6667, 0.8333, 0.3671], ["Ga", 0.5, 0.0, 0.3671], ["Ga", 0.6667, 0.3333, 0.3671], ["Ga", 0.8333, 0.6667, 0.3671], ["Ga", 0.8333, 0.1667, 0.3671], ["N", 0.1667, 0.6667, 0.3538], ["N", 0.3333, 1.0, 0.3538], ["N", 0.1667, 0.1667, 0.3538], ["N", 0.3333, 0.5, 0.3538], ["N", 0.5, 0.8333, 0.3538], ["N", 0.5, 0.3333, 0.3538], ["N", 0.6667, 0.6667, 0.3538], ["N", 0.8333, 1.0, 0.3538], ["N", 0.6667, 0.1667, 0.3538], ["N", 0.8333, 0.5, 0.3538], ["N", 0.0, 0.8333, 0.3538], ["N", 1.0, 0.3333, 0.3538], ["H", 0.3333, 1.0, 0.3326], ["H", 0.1667, 0.1667, 0.3326], ["H", 0.3333, 0.5, 0.3326], ["H", 0.5, 0.8333, 0.3326], ["H", 0.6667, 0.6667, 0.3326], ["H", 0.6667, 0.1667, 0.3326], ["H", 0.8333, 0.5, 0.3326], ["H", 0.0, 0.8333, 0.3326], ["H", 1.0, 0.3333, 0.3326], ["Ga", 0.9968, 0.4954, 0.0004], ["Ga", 0.17, 0.8478, 0.9981], ["Ga", 0.9949, 0.9977, 0.9954], ["Ga", 0.1726, 0.3401, 0.9986], ["Ga", 0.3351, 0.6666, 0.0031], ["Ga", 0.3352, 0.1653, 0.0016], ["Ga", 0.5002, 0.4992, 0.9984], ["Ga", 0.6712, 0.8354, 0.0013], ["Ga", 0.5025, 0.9988, 0.0029], ["Ga", 0.6683, 0.333, 0.004], ["Ga", 0.8391, 0.6663, 0.0029], ["Ga", 0.8556, 0.1707, 0.0004], ["N", 0.1658, 0.6711, 0.0104], ["N", 0.3388, 0.0032, 0.0147], ["N", 0.1674, 0.1663, 0.0112], ["N", 0.3384, 0.5017, 0.0141], ["N", 0.5033, 0.8314, 0.015], ["N", 0.5005, 0.3341, 0.0139], ["N", 0.6675, 0.6645, 0.0117], ["N", 0.8334, 0.9972, 0.0142], ["N", 0.6776, 0.1673, 0.0115], ["N", 0.8339, 0.4983, 0.0156], ["N", 0.9996, 0.8354, 0.0141], ["N", 0.0096, 0.34, 0.0147], ["Ga", 0.1657, 0.6679, 0.0532], ["Ga", 0.3329, 1.0, 0.0546], ["Ga", 0.1652, 0.1658, 0.0527], ["Ga", 0.3336, 0.499, 0.0543], ["Ga", 0.5009, 0.8329, 0.055], ["Ga", 0.4991, 0.3336, 0.0545], ["Ga", 0.6663, 0.6661, 0.0537], ["Ga", 0.8343, 0.9995, 0.0541], ["Ga", 0.669, 0.1664, 0.0539], ["Ga", 0.8342, 0.5004, 0.0553], ["Ga", 0.0006, 0.8351, 0.0538], ["Ga", 0.0016, 0.3343, 0.0545], ["N", 0.0, 0.5, 0.0673], ["N", 0.1667, 0.8333, 0.0673], ["N", 0.0, 0.0, 0.0673], ["N", 0.1667, 0.3333, 0.0673], ["N", 0.3333, 0.6667, 0.0673], ["N", 0.3333, 0.1667, 0.0673], ["N", 0.5, 0.5, 0.0673], ["N", 0.6667, 0.8333, 0.0673], ["N", 0.5, 0.0, 0.0673], ["N", 0.6667, 0.3333, 0.0673], ["N", 0.8333, 0.6667, 0.0673], ["N", 0.8333, 0.1667, 0.0673], ["Ga", 0.0, 0.5, 0.1079], ["Ga", 0.1667, 0.8333, 0.1079], ["Ga", 0.0, 0.0, 0.1079], ["Ga", 0.1667, 0.3333, 0.1079], ["Ga", 0.3333, 0.6667, 0.1079], ["Ga", 0.3333, 0.1667, 0.1079], ["Ga", 0.5, 0.5, 0.1079], ["Ga", 0.6667, 0.8333, 0.1079], ["Ga", 0.5, 0.0, 0.1079], ["Ga", 0.6667, 0.3333, 0.1079], ["Ga", 0.8333, 0.6667, 0.1079], ["Ga", 0.8333, 0.1667, 0.1079], ["N", 0.1667, 0.6667, 0.1212], ["N", 0.3333, 1.0, 0.1212], ["N", 0.1667, 0.1667, 0.1212], ["N", 0.3333, 0.5, 0.1212], ["N", 0.5, 0.8333, 0.1212], ["N", 0.5, 0.3333, 0.1212], ["N", 0.6667, 0.6667, 0.1212], ["N", 0.8333, 1.0, 0.1212], ["N", 0.6667, 0.1667, 0.1212], ["N", 0.8333, 0.5, 0.1212], ["N", 0.0, 0.8333, 0.1212], ["N", 1.0, 0.3333, 0.1212], ["Ga", 0.1667, 0.6667, 0.1619], ["Ga", 0.3333, 1.0, 0.1619], ["Ga", 0.1667, 0.1667, 0.1619], ["Ga", 0.3333, 0.5, 0.1619], ["Ga", 0.5, 0.8333, 0.1619], ["Ga", 0.5, 0.3333, 0.1619], ["Ga", 0.6667, 0.6667, 0.1619], ["Ga", 0.8333, 1.0, 0.1619], ["Ga", 0.6667, 0.1667, 0.1619], ["Ga", 0.8333, 0.5, 0.1619], ["Ga", 0.0, 0.8333, 0.1619], ["Ga", 1.0, 0.3333, 0.1619], ["N", 0.0, 0.5, 0.1752], ["N", 0.1667, 0.8333, 0.1752], ["N", 0.0, 0.0, 0.1752], ["N", 0.1667, 0.3333, 0.1752], ["N", 0.3333, 0.6667, 0.1752], ["N", 0.3333, 0.1667, 0.1752], ["N", 0.5, 0.5, 0.1752], ["N", 0.6667, 0.8333, 0.1752], ["N", 0.5, 0.0, 0.1752], ["N", 0.6667, 0.3333, 0.1752], ["N", 0.8333, 0.6667, 0.1752], ["N", 0.8333, 0.1667, 0.1752], ["Ga", 0.0, 0.5, 0.2159], ["Ga", 0.1667, 0.8333, 0.2159], ["Ga", 0.0, 0.0, 0.2159], ["Ga", 0.1667, 0.3333, 0.2159], ["Ga", 0.3333, 0.6667, 0.2159], ["Ga", 0.3333, 0.1667, 0.2159], ["Ga", 0.5, 0.5, 0.2159], ["Ga", 0.6667, 0.8333, 0.2159], ["Ga", 0.5, 0.0, 0.2159], ["Ga", 0.6667, 0.3333, 0.2159], ["Ga", 0.8333, 0.6667, 0.2159], ["Ga", 0.8333, 0.1667, 0.2159], ["N", 0.1667, 0.6667, 0.2292], ["N", 0.3333, 1.0, 0.2292], ["N", 0.1667, 0.1667, 0.2292], ["N", 0.3333, 0.5, 0.2292], ["N", 0.5, 0.8333, 0.2292], ["N", 0.5, 0.3333, 0.2292], ["N", 0.6667, 0.6667, 0.2292], ["N", 0.8333, 1.0, 0.2292], ["N", 0.6667, 0.1667, 0.2292], ["N", 0.8333, 0.5, 0.2292], ["N", 0.0, 0.8333, 0.2292], ["N", 1.0, 0.3333, 0.2292], ["H", 0.3333, 1.0, 0.2504], ["H", 0.1667, 0.1667, 0.2504], ["H", 0.3333, 0.5, 0.2504], ["H", 0.5, 0.8333, 0.2504], ["H", 0.6667, 0.6667, 0.2504], ["H", 0.6667, 0.1667, 0.2504], ["H", 0.8333, 0.5, 0.2504], ["H", 0.0, 0.8333, 0.2504], ["H", 1.0, 0.3333, 0.2504], ["O", 0.441, 0.0038, 0.7821], ["Si", 0.8818, 0.1517, 0.8969], ["Si", 0.7908, 0.6702, 0.6503], ["N", 0.4787, 0.4755, 0.9576], ["O", 0.5169, 0.3442, 0.6667], ["O", 0.6497, 0.8544, 0.9609], ["O", 0.7975, 0.4714, 0.9183], ["O", 0.8071, 0.7412, 0.9223], ["O", 0.3503, 0.4438, 0.8124], ["O", 0.0272, 0.431, 0.6942], ["O", 0.9188, 0.4214, 0.9653], ["O", 0.7186, 0.8956, 0.6269], ["Si", 0.8852, 0.9573, 0.643], ["N", 0.0293, 0.4262, 0.7503], ["Si", 0.4907, 0.2475, 0.64], ["O", 0.361, 0.0748, 0.8286], ["O", 0.9188, 0.1331, 0.756], ["Si", 0.0088, 0.3966, 0.8276], ["O", 0.9708, 0.156, 0.9715], ["Si", 0.4065, 0.7258, 0.8963], ["Al", 0.1393, 0.1172, 0.795], ["O", 0.3796, 0.4897, 0.6664], ["N", 0.1912, 0.9964, 0.7826], ["Si", 0.1354, 0.4963, 0.7203], ["O", 0.6948, 0.032, 0.8508], ["Si", 0.4754, 0.2308, 0.8413], ["O", 0.3857, 0.671, 0.9637], ["Si", 0.102, 0.8899, 0.7548], ["Si", 0.8145, 0.4228, 0.6407], ["Si", 0.8879, 0.9781, 0.7667], ["O", 0.4558, 0.9125, 0.7212], ["Si", 0.8598, 0.3452, 0.6964], ["Si", 0.0839, 0.2313, 0.9458], ["O", 0.9537, 0.0275, 0.7988], ["O", 0.6287, 0.9561, 0.7555], ["Al", 0.6998, 0.8903, 0.8674], ["O", 0.6547, 0.3358, 0.6237], ["O", 0.0005, 0.0295, 0.6199], ["O", 0.4567, 0.348, 0.7744], ["O", 0.5842, 0.3094, 0.8149], ["O", 0.8946, 0.0645, 0.6673], ["Si", 0.5132, 0.4799, 0.6784], ["O", 0.494, 0.9434, 0.6223], ["O", 0.9362, 0.4542, 0.6197], ["O", 0.846, 0.563, 0.6575], ["O", 0.3605, 0.5747, 0.9143], ["O", 0.4944, 0.8463, 0.9199], ["O", 0.7699, 0.8191, 0.7728], ["Al", 0.8596, 0.6417, 0.9025], ["O", 0.4046, 0.5403, 0.7613], ["O", 0.4975, 0.7, 0.7211], ["N", 0.9854, 0.6977, 0.77], ["Al", 0.7818, 0.8749, 0.9351], ["N", 0.8483, 0.8798, 0.8515], ["O", 0.4486, 0.097, 0.6528], ["Si", 0.7234, 0.1876, 0.8592], ["Si", 0.6106, 0.4137, 0.7901], ["O", 0.5273, 0.308, 0.9172], ["O", 0.3724, 0.2174, 0.6182], ["Si", 0.5053, 0.3419, 0.9479], ["O", 0.6523, 0.621, 0.6688], ["O", 0.2775, 0.7489, 0.8889], ["O", 0.9601, 0.153, 0.8687], ["Si", 0.5753, 0.8641, 0.7275], ["O", 0.5502, 0.1917, 0.7349], ["Si", 0.313, 0.9763, 0.801], ["O", 0.6418, 0.0145, 0.667], ["Al", 0.6543, 0.2885, 0.8987], ["N", 0.1507, 0.9168, 0.964], ["O", 0.7187, 0.4274, 0.7641], ["O", 0.8769, 0.6333, 0.9649], ["N", 0.514, 0.4593, 0.7147], ["O", 0.1548, 0.1359, 0.9378], ["O", 0.4668, 0.9495, 0.9664], ["O", 0.2044, 0.3678, 0.6223], ["Al", 0.904, 0.5036, 0.7517], ["O", 0.1405, 0.4111, 0.8448], ["O", 0.0848, 0.8516, 0.8658], ["O", 0.1915, 0.8921, 0.7289], ["Si", 0.2418, 0.0505, 0.9418], ["Si", 0.6562, 0.0043, 0.6341], ["Al", 0.2804, 0.8289, 0.7079], ["Si", 0.4965, 0.8378, 0.9523], ["O", 0.8898, 0.8322, 0.6593], ["O", 0.1957, 0.6596, 0.7205], ["O", 0.8111, 0.1875, 0.7066], ["O", 0.3929, 0.3071, 0.8532], ["O", 0.6583, 0.3735, 0.9645], ["N", 0.1996, 0.3896, 0.9593], ["Si", 0.0571, 0.6959, 0.8039], ["Si", 0.3527, 0.5178, 0.9458], ["O", 0.3479, 0.643, 0.6235], ["O", 0.808, 0.4304, 0.718], ["O", 0.2736, 0.9992, 0.9132], ["O", 0.5293, 0.7545, 0.8747], ["O", 0.7842, 0.6721, 0.6173], ["Si", 0.3499, 0.5012, 0.6329], ["Si", 0.9281, 0.7835, 0.853], ["O", 0.032, 0.7366, 0.9167], ["O", 0.1422, 0.1658, 0.83], ["O", 0.7888, 0.9775, 0.9059], ["O", 0.8554, 0.3133, 0.8419], ["Al", 0.1826, 0.8392, 0.8938], ["Al", 0.9777, 0.7999, 0.9463], ["Si", 0.7723, 0.0515, 0.6878], ["O", 0.3056, 0.8468, 0.6721], ["O", 0.2304, 0.8806, 0.6219], ["Al", 0.2597, 0.3422, 0.8408], ["O", 0.9491, 0.7468, 0.819], ["O", 0.9858, 0.2995, 0.8], ["O", 0.2562, 0.4538, 0.7185], ["Al", 0.8262, 0.715, 0.789], ["O", 0.488, 0.5077, 0.619], ["O", 0.1809, 0.2795, 0.7733], ["Al", 0.5242, 0.0406, 0.7506], ["Si", 0.0233, 0.2897, 0.7682], ["Si", 0.8233, 0.4758, 0.9517], ["O", 0.0001, 0.239, 0.9198], ["O", 0.7663, 0.1453, 0.6191], ["Al", 0.611, 0.3642, 0.7298], ["O", 0.7882, 0.3181, 0.6663], ["O", 0.8325, 0.633, 0.8679], ["O", 0.2186, 0.8074, 0.8097], ["O", 0.9977, 0.9517, 0.7478], ["O", 0.0224, 0.5443, 0.8151], ["Al", 0.96, 0.0606, 0.8391], ["Si", 0.4217, 0.5354, 0.7278], ["Si", 0.355, 0.9326, 0.6439], ["O", 0.7155, 0.9204, 0.7084], ["N", 0.7708, 0.2134, 0.8945], ["Si", 0.3512, 0.4091, 0.7811], ["N", 0.5884, 0.2218, 0.8641], ["O", 0.3829, 0.1829, 0.9611], ["O", 0.9024, 0.8976, 0.9623], ["O", 0.6778, 0.571, 0.8002]]}, "structure_after_r2scan": {"lattice_angstrom": [[9.567, 5.524, 0.0], [-9.567, 5.524, 0.0], [0.0, 0.0, 48.127]], "sites_fractional": [["Ga", 0.9948, 0.4964, 0.5839], ["Ga", 0.1732, 0.8387, 0.5851], ["Ga", 0.0025, 0.0045, 0.5829], ["Ga", 0.1701, 0.336, 0.5849], ["Ga", 0.3332, 0.6616, 0.5855], ["Ga", 0.3366, 0.1734, 0.5817], ["Ga", 0.4995, 0.5028, 0.5817], ["Ga", 0.6717, 0.8345, 0.5826], ["Ga", 0.4973, 0.9963, 0.5814], ["Ga", 0.6645, 0.3356, 0.5818], ["Ga", 0.8309, 0.6683, 0.5818], ["Ga", 0.8294, 0.1672, 0.5831], ["N", 0.1659, 0.6663, 0.5722], ["N", 0.336, 0.0036, 0.5694], ["N", 0.1679, 0.1693, 0.5698], ["N", 0.3314, 0.5005, 0.5683], ["N", 0.5014, 0.831, 0.5705], ["N", 0.5037, 0.3389, 0.5682], ["N", 0.666, 0.6706, 0.5683], ["N", 0.8333, 0.002, 0.5695], ["N", 0.6618, 0.1674, 0.5693], ["N", 0.8315, 0.5013, 0.5693], ["N", 0.0042, 0.8357, 0.5711], ["N", 0.999, 0.3312, 0.5708], ["Ga", 0.1669, 0.6665, 0.5305], ["Ga", 0.3335, 0.0005, 0.529], ["Ga", 0.1669, 0.168, 0.5294], ["Ga", 0.3326, 0.5, 0.5291], ["Ga", 0.4999, 0.8316, 0.5294], ["Ga", 0.5008, 0.3345, 0.5285], ["Ga", 0.666, 0.6671, 0.5285], ["Ga", 0.8332, 0.0002, 0.5291], ["Ga", 0.666, 0.167, 0.5288], ["Ga", 0.8332, 0.5001, 0.529], ["Ga", 0.0013, 0.8339, 0.5298], ["Ga", 0.0007, 0.3331, 0.5299], ["N", 0.0, 0.5, 0.5157], ["N", 0.1667, 0.8333, 0.5157], ["N", 0.0, 0.0, 0.5157], ["N", 0.1667, 0.3333, 0.5157], ["N", 0.3333, 0.6667, 0.5157], ["N", 0.3333, 0.1667, 0.5157], ["N", 0.5, 0.5, 0.5157], ["N", 0.6667, 0.8333, 0.5157], ["N", 0.5, 0.0, 0.5157], ["N", 0.6667, 0.3333, 0.5157], ["N", 0.8333, 0.6667, 0.5157], ["N", 0.8333, 0.1667, 0.5157], ["Ga", 0.0, 0.5, 0.4751], ["Ga", 0.1667, 0.8333, 0.4751], ["Ga", 0.0, 0.0, 0.4751], ["Ga", 0.1667, 0.3333, 0.4751], ["Ga", 0.3333, 0.6667, 0.4751], ["Ga", 0.3333, 0.1667, 0.4751], ["Ga", 0.5, 0.5, 0.4751], ["Ga", 0.6667, 0.8333, 0.4751], ["Ga", 0.5, 0.0, 0.4751], ["Ga", 0.6667, 0.3333, 0.4751], ["Ga", 0.8333, 0.6667, 0.4751], ["Ga", 0.8333, 0.1667, 0.4751], ["N", 0.1667, 0.6667, 0.4618], ["N", 0.3333, 1.0, 0.4618], ["N", 0.1667, 0.1667, 0.4618], ["N", 0.3333, 0.5, 0.4618], ["N", 0.5, 0.8333, 0.4618], ["N", 0.5, 0.3333, 0.4618], ["N", 0.6667, 0.6667, 0.4618], ["N", 0.8333, 1.0, 0.4618], ["N", 0.6667, 0.1667, 0.4618], ["N", 0.8333, 0.5, 0.4618], ["N", 0.0, 0.8333, 0.4618], ["N", 1.0, 0.3333, 0.4618], ["Ga", 0.1667, 0.6667, 0.4211], ["Ga", 0.3333, 1.0, 0.4211], ["Ga", 0.1667, 0.1667, 0.4211], ["Ga", 0.3333, 0.5, 0.4211], ["Ga", 0.5, 0.8333, 0.4211], ["Ga", 0.5, 0.3333, 0.4211], ["Ga", 0.6667, 0.6667, 0.4211], ["Ga", 0.8333, 1.0, 0.4211], ["Ga", 0.6667, 0.1667, 0.4211], ["Ga", 0.8333, 0.5, 0.4211], ["Ga", 0.0, 0.8333, 0.4211], ["Ga", 1.0, 0.3333, 0.4211], ["N", 0.0, 0.5, 0.4078], ["N", 0.1667, 0.8333, 0.4078], ["N", 0.0, 0.0, 0.4078], ["N", 0.1667, 0.3333, 0.4078], ["N", 0.3333, 0.6667, 0.4078], ["N", 0.3333, 0.1667, 0.4078], ["N", 0.5, 0.5, 0.4078], ["N", 0.6667, 0.8333, 0.4078], ["N", 0.5, 0.0, 0.4078], ["N", 0.6667, 0.3333, 0.4078], ["N", 0.8333, 0.6667, 0.4078], ["N", 0.8333, 0.1667, 0.4078], ["Ga", 0.0, 0.5, 0.3671], ["Ga", 0.1667, 0.8333, 0.3671], ["Ga", 0.0, 0.0, 0.3671], ["Ga", 0.1667, 0.3333, 0.3671], ["Ga", 0.3333, 0.6667, 0.3671], ["Ga", 0.3333, 0.1667, 0.3671], ["Ga", 0.5, 0.5, 0.3671], ["Ga", 0.6667, 0.8333, 0.3671], ["Ga", 0.5, 0.0, 0.3671], ["Ga", 0.6667, 0.3333, 0.3671], ["Ga", 0.8333, 0.6667, 0.3671], ["Ga", 0.8333, 0.1667, 0.3671], ["N", 0.1667, 0.6667, 0.3538], ["N", 0.3333, 1.0, 0.3538], ["N", 0.1667, 0.1667, 0.3538], ["N", 0.3333, 0.5, 0.3538], ["N", 0.5, 0.8333, 0.3538], ["N", 0.5, 0.3333, 0.3538], ["N", 0.6667, 0.6667, 0.3538], ["N", 0.8333, 1.0, 0.3538], ["N", 0.6667, 0.1667, 0.3538], ["N", 0.8333, 0.5, 0.3538], ["N", 0.0, 0.8333, 0.3538], ["N", 1.0, 0.3333, 0.3538], ["H", 0.3333, 1.0, 0.3326], ["H", 0.1667, 0.1667, 0.3326], ["H", 0.3333, 0.5, 0.3326], ["H", 0.5, 0.8333, 0.3326], ["H", 0.6667, 0.6667, 0.3326], ["H", 0.6667, 0.1667, 0.3326], ["H", 0.8333, 0.5, 0.3326], ["H", 0.0, 0.8333, 0.3326], ["H", 1.0, 0.3333, 0.3326], ["Ga", 0.9946, 0.4935, 1.0], ["Ga", 0.1695, 0.8473, 0.9977], ["Ga", 0.9943, 0.9941, 0.9966], ["Ga", 0.1721, 0.3406, 0.9981], ["Ga", 0.3346, 0.6663, 0.0024], ["Ga", 0.3332, 0.1643, 0.0008], ["Ga", 0.4989, 0.4991, 0.9978], ["Ga", 0.6711, 0.8354, 0.0011], ["Ga", 0.5016, 0.9978, 0.0017], ["Ga", 0.6664, 0.3324, 0.0036], ["Ga", 0.8384, 0.6665, 0.0026], ["Ga", 0.8539, 0.1704, 0.9988], ["N", 0.1649, 0.6697, 0.0101], ["N", 0.3387, 0.0033, 0.0141], ["N", 0.1653, 0.1656, 0.0109], ["N", 0.338, 0.5018, 0.0138], ["N", 0.5023, 0.8312, 0.0147], ["N", 0.4983, 0.3333, 0.0135], ["N", 0.6668, 0.6641, 0.0117], ["N", 0.8334, 0.9986, 0.0142], ["N", 0.6758, 0.1667, 0.011], ["N", 0.8323, 0.4974, 0.0154], ["N", 0.0004, 0.8331, 0.0146], ["N", 0.0082, 0.3383, 0.0142], ["Ga", 0.1655, 0.6677, 0.0529], ["Ga", 0.3331, 0.0, 0.0542], ["Ga", 0.1651, 0.1659, 0.0526], ["Ga", 0.3336, 0.4992, 0.054], ["Ga", 0.5007, 0.833, 0.0547], ["Ga", 0.4988, 0.3336, 0.0542], ["Ga", 0.6661, 0.6659, 0.0535], ["Ga", 0.8341, 1.0, 0.0539], ["Ga", 0.6689, 0.1661, 0.0535], ["Ga", 0.834, 0.5003, 0.0551], ["Ga", 0.0005, 0.8344, 0.054], ["Ga", 0.0013, 0.3339, 0.054], ["N", 0.0, 0.5, 0.0673], ["N", 0.1667, 0.8333, 0.0673], ["N", 0.0, 0.0, 0.0673], ["N", 0.1667, 0.3333, 0.0673], ["N", 0.3333, 0.6667, 0.0673], ["N", 0.3333, 0.1667, 0.0673], ["N", 0.5, 0.5, 0.0673], ["N", 0.6667, 0.8333, 0.0673], ["N", 0.5, 0.0, 0.0673], ["N", 0.6667, 0.3333, 0.0673], ["N", 0.8333, 0.6667, 0.0673], ["N", 0.8333, 0.1667, 0.0673], ["Ga", 0.0, 0.5, 0.1079], ["Ga", 0.1667, 0.8333, 0.1079], ["Ga", 0.0, 0.0, 0.1079], ["Ga", 0.1667, 0.3333, 0.1079], ["Ga", 0.3333, 0.6667, 0.1079], ["Ga", 0.3333, 0.1667, 0.1079], ["Ga", 0.5, 0.5, 0.1079], ["Ga", 0.6667, 0.8333, 0.1079], ["Ga", 0.5, 0.0, 0.1079], ["Ga", 0.6667, 0.3333, 0.1079], ["Ga", 0.8333, 0.6667, 0.1079], ["Ga", 0.8333, 0.1667, 0.1079], ["N", 0.1667, 0.6667, 0.1212], ["N", 0.3333, 1.0, 0.1212], ["N", 0.1667, 0.1667, 0.1212], ["N", 0.3333, 0.5, 0.1212], ["N", 0.5, 0.8333, 0.1212], ["N", 0.5, 0.3333, 0.1212], ["N", 0.6667, 0.6667, 0.1212], ["N", 0.8333, 1.0, 0.1212], ["N", 0.6667, 0.1667, 0.1212], ["N", 0.8333, 0.5, 0.1212], ["N", 0.0, 0.8333, 0.1212], ["N", 1.0, 0.3333, 0.1212], ["Ga", 0.1667, 0.6667, 0.1619], ["Ga", 0.3333, 1.0, 0.1619], ["Ga", 0.1667, 0.1667, 0.1619], ["Ga", 0.3333, 0.5, 0.1619], ["Ga", 0.5, 0.8333, 0.1619], ["Ga", 0.5, 0.3333, 0.1619], ["Ga", 0.6667, 0.6667, 0.1619], ["Ga", 0.8333, 1.0, 0.1619], ["Ga", 0.6667, 0.1667, 0.1619], ["Ga", 0.8333, 0.5, 0.1619], ["Ga", 0.0, 0.8333, 0.1619], ["Ga", 1.0, 0.3333, 0.1619], ["N", 0.0, 0.5, 0.1752], ["N", 0.1667, 0.8333, 0.1752], ["N", 0.0, 0.0, 0.1752], ["N", 0.1667, 0.3333, 0.1752], ["N", 0.3333, 0.6667, 0.1752], ["N", 0.3333, 0.1667, 0.1752], ["N", 0.5, 0.5, 0.1752], ["N", 0.6667, 0.8333, 0.1752], ["N", 0.5, 0.0, 0.1752], ["N", 0.6667, 0.3333, 0.1752], ["N", 0.8333, 0.6667, 0.1752], ["N", 0.8333, 0.1667, 0.1752], ["Ga", 0.0, 0.5, 0.2159], ["Ga", 0.1667, 0.8333, 0.2159], ["Ga", 0.0, 0.0, 0.2159], ["Ga", 0.1667, 0.3333, 0.2159], ["Ga", 0.3333, 0.6667, 0.2159], ["Ga", 0.3333, 0.1667, 0.2159], ["Ga", 0.5, 0.5, 0.2159], ["Ga", 0.6667, 0.8333, 0.2159], ["Ga", 0.5, 0.0, 0.2159], ["Ga", 0.6667, 0.3333, 0.2159], ["Ga", 0.8333, 0.6667, 0.2159], ["Ga", 0.8333, 0.1667, 0.2159], ["N", 0.1667, 0.6667, 0.2292], ["N", 0.3333, 1.0, 0.2292], ["N", 0.1667, 0.1667, 0.2292], ["N", 0.3333, 0.5, 0.2292], ["N", 0.5, 0.8333, 0.2292], ["N", 0.5, 0.3333, 0.2292], ["N", 0.6667, 0.6667, 0.2292], ["N", 0.8333, 1.0, 0.2292], ["N", 0.6667, 0.1667, 0.2292], ["N", 0.8333, 0.5, 0.2292], ["N", 0.0, 0.8333, 0.2292], ["N", 1.0, 0.3333, 0.2292], ["H", 0.3333, 1.0, 0.2504], ["H", 0.1667, 0.1667, 0.2504], ["H", 0.3333, 0.5, 0.2504], ["H", 0.5, 0.8333, 0.2504], ["H", 0.6667, 0.6667, 0.2504], ["H", 0.6667, 0.1667, 0.2504], ["H", 0.8333, 0.5, 0.2504], ["H", 0.0, 0.8333, 0.2504], ["H", 1.0, 0.3333, 0.2504], ["O", 0.4272, 0.993, 0.7817], ["Si", 0.8801, 0.1545, 0.8977], ["Si", 0.7862, 0.6656, 0.6503], ["N", 0.4762, 0.4762, 0.9569], ["O", 0.5121, 0.3419, 0.6665], ["O", 0.647, 0.8492, 0.9615], ["O", 0.7925, 0.4713, 0.9181], ["O", 0.8134, 0.7504, 0.9228], ["O", 0.3361, 0.4409, 0.8122], ["O", 0.017, 0.4241, 0.6941], ["O", 0.9138, 0.4193, 0.965], ["O", 0.7142, 0.891, 0.627], ["Si", 0.8802, 0.9535, 0.6434], ["N", 0.0179, 0.4194, 0.75], ["Si", 0.4868, 0.2453, 0.64], ["O", 0.3502, 0.0694, 0.8282], ["O", 0.9081, 0.1263, 0.7557], ["Si", 0.9962, 0.3885, 0.8274], ["O", 0.9537, 0.1549, 0.9683], ["Si", 0.3965, 0.7211, 0.8954], ["Al", 0.1296, 0.1116, 0.7947], ["O", 0.3759, 0.4876, 0.6662], ["N", 0.1803, 0.99, 0.7822], ["Si", 0.1253, 0.4899, 0.7203], ["O", 0.6729, 0.0241, 0.8481], ["Si", 0.4654, 0.2251, 0.8411], ["O", 0.3827, 0.6701, 0.9629], ["Si", 0.0908, 0.8833, 0.7545], ["Si", 0.81, 0.4189, 0.6409], ["Si", 0.8777, 0.9718, 0.7666], ["O", 0.4453, 0.9067, 0.7208], ["Si", 0.8498, 0.3386, 0.6966], ["Si", 0.0747, 0.2346, 0.9442], ["O", 0.9439, 0.0216, 0.7986], ["O", 0.6184, 0.9509, 0.7551], ["Al", 0.6662, 0.8693, 0.8575], ["O", 0.6505, 0.3336, 0.6236], ["O", 0.9944, 0.0263, 0.62], ["O", 0.4437, 0.3421, 0.7747], ["O", 0.5734, 0.3011, 0.8144], ["O", 0.8868, 0.0586, 0.6678], ["Si", 0.5081, 0.477, 0.6788], ["O", 0.4894, 0.9407, 0.6221], ["O", 0.9296, 0.4493, 0.6194], ["O", 0.8421, 0.5591, 0.6577], ["O", 0.3519, 0.5707, 0.9135], ["O", 0.4971, 0.8384, 0.9187], ["O", 0.7591, 0.8124, 0.7725], ["Al", 0.8554, 0.643, 0.9026], ["O", 0.393, 0.5349, 0.7612], ["O", 0.486, 0.6935, 0.7207], ["N", 0.9735, 0.6903, 0.7698], ["Al", 0.7892, 0.8825, 0.9375], ["N", 0.827, 0.8681, 0.8487], ["O", 0.4448, 0.0944, 0.6525], ["Si", 0.7113, 0.1807, 0.8588], ["Si", 0.5982, 0.408, 0.7902], ["O", 0.5231, 0.3065, 0.9166], ["O", 0.3693, 0.215, 0.618], ["Si", 0.5017, 0.3416, 0.9471], ["O", 0.6475, 0.6172, 0.6686], ["O", 0.2711, 0.7515, 0.8893], ["O", 0.9404, 0.1399, 0.8681], ["Si", 0.564, 0.8575, 0.7273], ["O", 0.5403, 0.1859, 0.7349], ["Si", 0.3009, 0.969, 0.8008], ["O", 0.6351, 0.0093, 0.6668], ["Al", 0.6496, 0.2868, 0.8979], ["N", 0.1494, 0.9167, 0.9636], ["O", 0.7066, 0.4232, 0.764], ["O", 0.8733, 0.6308, 0.9648], ["N", 0.5054, 0.4547, 0.7148], ["O", 0.1425, 0.1331, 0.9379], ["O", 0.4695, 0.9492, 0.965], ["O", 0.2013, 0.3671, 0.6219], ["Al", 0.8928, 0.4963, 0.7518], ["O", 0.1271, 0.4023, 0.8448], ["O", 0.0646, 0.8453, 0.8664], ["O", 0.1787, 0.8847, 0.7283], ["Si", 0.2331, 0.0517, 0.9412], ["Si", 0.6512, 0.9997, 0.6341], ["Al", 0.27, 0.8228, 0.7078], ["Si", 0.4975, 0.8354, 0.9512], ["O", 0.8866, 0.8279, 0.6589], ["O", 0.1859, 0.6531, 0.7198], ["O", 0.8007, 0.1809, 0.7066], ["O", 0.3836, 0.3034, 0.8523], ["O", 0.6537, 0.3716, 0.9641], ["N", 0.1958, 0.3884, 0.9591], ["Si", 0.0445, 0.6883, 0.8037], ["Si", 0.3479, 0.5164, 0.9452], ["O", 0.3462, 0.6419, 0.623], ["O", 0.7967, 0.4235, 0.7179], ["O", 0.2604, 0.0002, 0.9122], ["O", 0.5071, 0.743, 0.8712], ["O", 0.7791, 0.6646, 0.6172], ["Si", 0.3469, 0.4997, 0.6328], ["Si", 0.9091, 0.7736, 0.8524], ["O", 0.0281, 0.731, 0.917], ["O", 0.1319, 0.1594, 0.8298], ["O", 0.8094, 0.0032, 0.9136], ["O", 0.8418, 0.3055, 0.8411], ["Al", 0.1717, 0.8379, 0.8935], ["Al", 0.9755, 0.7976, 0.9464], ["Si", 0.7634, 0.045, 0.6881], ["O", 0.298, 0.8434, 0.6718], ["O", 0.2272, 0.8794, 0.6215], ["Al", 0.2484, 0.3362, 0.8404], ["O", 0.9347, 0.736, 0.819], ["O", 0.9743, 0.2921, 0.7998], ["O", 0.2459, 0.447, 0.7181], ["Al", 0.8137, 0.7068, 0.7887], ["O", 0.4841, 0.5051, 0.6188], ["O", 0.1699, 0.2734, 0.773], ["Al", 0.5127, 0.034, 0.7504], ["Si", 0.0118, 0.2831, 0.7679], ["Si", 0.8188, 0.4739, 0.9513], ["O", 0.0155, 0.2634, 0.9164], ["O", 0.7614, 0.1395, 0.6188], ["Al", 0.6004, 0.3586, 0.73], ["O", 0.7813, 0.3125, 0.6661], ["O", 0.8152, 0.6261, 0.8684], ["O", 0.2053, 0.8005, 0.8098], ["O", 0.9868, 0.9454, 0.7474], ["O", 0.0107, 0.5365, 0.8147], ["Al", 0.95, 0.0528, 0.8389], ["Si", 0.4109, 0.5291, 0.7278], ["Si", 0.3501, 0.9299, 0.6438], ["O", 0.7044, 0.9124, 0.7082], ["N", 0.7625, 0.2089, 0.8937], ["Si", 0.3389, 0.4042, 0.7811], ["N", 0.5782, 0.2171, 0.8638], ["O", 0.3765, 0.1838, 0.9603], ["O", 0.8989, 0.8885, 0.9653], ["O", 0.6642, 0.5651, 0.8004]]}, "definitions": "The barrier for holes is the channel's valence edge less the insulator's, and that for electrons is the insulator's conduction edge less the channel's. By our own rule, the glass's valence edge passes over one filled level for every 20 anions, which in oxides usually puts it 0.2 to 0.7 eV under the highest, and with nitrogen can put it further. Its conduction edge passes over up to as many empty levels that are spread over fewer than ten atoms.", "run_times": ["r²SCAN and HSE06 on the channel's crystal (4 atoms): 11 s on 16 vCPUs (Intel Xeon).", "melt, quench and vibrations of the glass with PET-MAD, 6 runs (119 atoms): 1,341 to 2,160 s each on 4 vCPUs (AMD EPYC, Intel Xeon).", "r²SCAN relaxation of the glass in the DFT code, 6 runs (119 atoms): 107 to 405 s each on 16 vCPUs (AMD EPYC, Intel Xeon).", "levels of the glass in the DFT code, once with HSE06 and twice with dielectric-dependent PBE0, 6 runs (119 atoms): 224 to 442 s each on 16 vCPUs (AMD EPYC, Intel Xeon).", "melt and quench of the insulator on the channel with PET-MAD, 10 runs (303 atoms): 1,388 to 3,026 s each on 16 vCPUs (AMD EPYC).", "r²SCAN relaxation of the stack in the DFT code, 10 runs (393 atoms): 323 to 1,605 s each on 16 vCPUs (Intel Xeon)."]}